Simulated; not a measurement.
{"material": "amorphous SiO₂/largely crystalline HfO₂ with an oxide layer of 50% Ca and 50% La", "family": "dipole layers between amorphous silica and largely crystalline hafnia", "design": {"dopant": "Ca", "codopant": "La", "share": 50}, "added_cations_1e14_per_cm2": {"Ca": 3.63, "La": 3.63}, "method": "Learned potentials made this structure. NEP89 quenched the two films, and PET-MAD relaxed them, and then, with every mass set to 25 u, melted the middle of the stack at 5000 K, held it at 3200 K for 4.5 ps, cooled it to 1400 K in 9 ps and then to 100 K, and relaxed it. r²SCAN at 500 eV (PAW, Γ point, dipole correction) then relaxed it for up to 12 steps, towards 0.12 eV/Å. Atoms tagged 0 stayed where the potentials put them, and those tagged 2 moved as one body. The undoped stacks' and crystalline oxides' values were calculated beforehand in the DFT code, with the same PAW files. A threshold shift is the vacuum step of a blank, which is the same stack with a layer of HfO₂, less this stack's.", "check_against_measurements": "This method missed its check: for six elements, differences between mean shifts were 0.32 V off, where 0.25 was allowed and predicting no change gives 0.44. That supports a large change's direction, and not its size. The other quantities are unchecked. No measured shift was compared for Ca.", "limits": "There is no silicon channel, gate metal or fixed charge, and the layer was put at the interface by hand. The potentials have no explicit long-range electrostatics. PET-MAD's energies favour large dipoles more than r²SCAN's do, so it probably exaggerates differences between layers. The slab's free faces can set its gap. The melt's height is fixed by an assumed volume for each oxide, which the added thickness mostly repeats.", "note": "This is one small glass. Its step scatters from glass to glass by 0.6 to 1.2 V, depending on the layer, so only the mean of many is a prediction. A state's shares are as the DFT code divides it among the atoms, and another division would give other shares.", "zero_of_the_shifts": "The blank only adds HfO₂ to HfO₂, which should shift nothing, yet its vacuum step lies 0.26 ± 0.05 V from that of the stack with no layer, for an unknown cause. So the zero of these shifts is unsure by about that much, and those from the blank were mostly more negative than the measured ones.", "threshold_shift_of_all_cells_V": {"mean": -0.722, "standard_error": 0.076, "cells": 127, "mean_from_the_stack_with_no_layer": -0.454}, "r2SCAN": {"vacuum_step_hafnia_less_silica_eV": -0.594, "slab_gap_eV": 4.583, "highest_filled_state_shares": {"Si": 0.0, "O": 0.96, "Hf": 0.04, "Ca": 0.0, "La": 0.0}, "lowest_empty_state_shares": {"Si": 0.02, "O": 0.43, "Hf": 0.49, "Ca": 0.01, "La": 0.05}, "threshold_shift_V": -0.825, "largest_force_left_eV_per_angstrom": 0.095, "dopants": {"Ca": {"effective_coordination_number": 5.05, "oxygen_bond_angstrom": 2.343, "share_of_its_oxygens_on_Si": 0.72, "share_of_its_oxygens_on_Hf": 0.28}, "La": {"effective_coordination_number": 5.15, "oxygen_bond_angstrom": 2.406, "share_of_its_oxygens_on_Si": 0.53, "share_of_its_oxygens_on_Hf": 0.53}}, "Si_O_Si_bridges": 43, "oxygens_on_one_Si": 11, "O_O_bonds": 0}, "structure_from_the_learned_potentials": {"cell_angstrom": [10.5, 10.5, 29.0], "elements": "Si O O Si Si Si Si O O Si Si O Si O O O O O O Si O O Si O O O O Si O Si O Si O O O O O O Si O O O Si O Si O Si Si O Si O Si Si O O Si O O O O O O O Si O Si O O O O O O O O O Hf Hf Hf O O O Hf O Hf O Hf O Hf Hf Hf O O O Hf O O Hf Hf O O Hf Hf O O O Hf O O Hf O O Hf O O O O O Hf Hf O O Hf O O Hf O O Hf Hf O O O O O O O O O O O Hf O O O O O O O O Ca O O O Ca Ca O La La La O La Ca", "tags": "000110000011010101110110011001011111011101001111100011011110010010101010121212222212222122112112112121211122111211212122112212222111211211211122111111111111111111", "positions_angstrom": [[0.76, 0.581, 5.988], [4.452, 4.374, 8.154], [8.65, 3.185, 6.877], [3.509, 2.924, 13.599], [9.322, 4.17, 10.658], [4.683, 7.5, 6.688], [5.706, 1.906, 6.081], [0.191, 9.733, 6.695], [2.17, 0.05, 5.336], [8.631, 1.666, 6.288], [6.104, 6.932, 10.534], [4.638, 6.438, 10.141], [9.533, 9.768, 7.838], [3.036, 2.055, 12.286], [4.379, 6.017, 6.075], [8.144, 3.013, 11.131], [1.183, 1.844, 6.914], [1.721, 0.563, 10.536], [9.016, 5.593, 11.34], [7.544, 9.098, 13.26], [5.341, 3.475, 5.816], [5.914, 10.33, 9.443], [8.008, 6.127, 12.504], [3.704, 10.429, 7.591], [3.813, 7.754, 8.044], [4.893, 0.423, 11.757], [2.302, 7.308, 12.949], [9.352, 4.511, 7.481], [2.787, 3.875, 6.177], [5.281, 7.961, 14.977], [4.206, 8.718, 5.697], [9.341, 2.243, 12.115], [10.152, 9.934, 9.317], [10.45, 3.372, 11.55], [9.087, 2.373, 13.69], [7.33, 10.145, 11.968], [7.197, 1.58, 5.538], [5.766, 8.387, 11.07], [3.209, 4.352, 9.282], [6.502, 5.942, 11.776], [8.646, 0.603, 7.531], [3.833, 4.09, 10.714], [1.56, 3.396, 7.125], [2.054, 3.38, 8.67], [3.33, 7.12, 9.435], [3.902, 8.688, 15.44], [2.083, 8.528, 11.939], [3.176, 0.72, 11.358], [2.724, 8.201, 10.44], [7.62, 7.162, 7.836], [9.89, 1.242, 5.295], [4.726, 0.668, 8.621], [5.987, 9.973, 11.053], [2.623, 4.305, 13.751], [8.622, 8.436, 7.833], [0.301, 10.33, 10.746], [7.175, 6.828, 9.354], [3.901, 1.369, 9.823], [0.661, 5.146, 16.124], [9.582, 4.357, 9.077], [0.354, 4.46, 6.846], [0.536, 8.97, 11.626], [4.675, 0.869, 5.361], [4.265, 4.461, 6.53], [9.785, 0.802, 11.569], [3.661, 10.243, 5.966], [2.415, 5.816, 9.224], [8.454, 5.859, 7.252], [3.02, 2.062, 14.876], [5.608, 1.663, 7.698], [8.098, 5.362, 13.899], [6.298, 7.531, 6.949], [10.129, 5.087, 20.004], [6.574, 1.546, 23.703], [7.362, 10.151, 17.935], [5.136, 1.544, 22.177], [6.094, 1.415, 18.047], [10.392, 5.04, 22.173], [6.248, 10.293, 21.89], [9.019, 5.038, 23.641], [3.722, 6.8, 21.698], [10.386, 1.544, 22.174], [10.118, 1.526, 20.021], [5.134, 8.546, 22.183], [3.72, 10.298, 21.694], [7.722, 10.293, 23.275], [8.981, 3.284, 21.69], [3.434, 6.773, 19.562], [7.724, 6.792, 23.275], [7.725, 3.289, 23.273], [2.349, 1.562, 19.755], [10.022, 10.262, 18.059], [3.763, 8.55, 23.655], [0.88, 5.01, 18.235], [7.589, 4.854, 19.537], [8.974, 6.794, 21.69], [3.481, 10.325, 19.546], [8.693, 10.264, 19.56], [1.322, 8.545, 23.702], [7.618, 1.703, 19.382], [2.472, 6.794, 23.279], [8.844, 3.292, 19.638], [6.257, 3.292, 21.882], [9.976, 6.836, 17.99], [1.064, 8.538, 16.127], [3.541, 3.279, 19.53], [1.008, 3.292, 21.882], [6.58, 5.04, 23.703], [0.861, 1.58, 18.278], [7.08, 4.885, 16.504], [4.793, 6.762, 18.051], [2.473, 3.292, 23.276], [2.091, 10.372, 17.909], [2.333, 8.553, 19.659], [1.001, 6.794, 21.889], [4.854, 8.565, 19.99], [0.999, 10.295, 21.888], [8.751, 6.838, 19.616], [2.469, 10.295, 23.279], [9.015, 8.544, 23.645], [10.009, 3.304, 18.034], [6.112, 8.54, 18.305], [3.764, 1.545, 23.651], [3.73, 3.291, 21.694], [6.071, 5.149, 18.22], [6.249, 6.795, 21.891], [1.328, 5.042, 23.702], [10.386, 8.545, 22.175], [5.14, 5.042, 22.178], [7.365, 6.882, 18.132], [5.071, 3.303, 18.082], [10.095, 8.521, 19.992], [8.971, 10.295, 21.688], [4.854, 5.056, 20.038], [4.866, 1.502, 19.994], [6.575, 8.543, 23.705], [4.799, 10.29, 17.952], [5.071, 3.335, 13.365], [1.322, 1.548, 23.704], [6.946, 1.849, 16.352], [0.877, 8.547, 18.174], [2.078, 3.289, 17.932], [3.768, 5.043, 23.647], [9.014, 1.539, 23.648], [7.554, 8.572, 19.867], [2.349, 5.016, 19.734], [2.812, 9.908, 12.446], [8.437, 9.58, 14.463], [4.759, 6.476, 14.567], [6.933, 3.452, 14.774], [8.222, 7.714, 12.659], [2.068, 6.732, 17.907], [6.371, 8.042, 16.188], [4.041, 5.645, 12.53], [5.469, 2.716, 11.184], [6.016, 8.706, 13.722], [8.399, 6.652, 15.997], [2.393, 6.722, 15.373], [2.446, 10.411, 15.528], [0.537, 1.416, 16.192], [0.708, 3.265, 14.893], [8.764, 0.473, 16.077]]}, "structure_after_r2SCAN": {"cell_angstrom": [10.5, 10.5, 29.0], "elements": "Si O O Si Si Si Si O O Si Si O Si O O O O O O Si O O Si O O O O Si O Si O Si O O O O O O Si O O O Si O Si O Si Si O Si O Si Si O O Si O O O O O O O Si O Si O O O O O O O O O Hf Hf Hf O O O Hf O Hf O Hf O Hf Hf Hf O O O Hf O O Hf Hf O O Hf Hf O O O Hf O O Hf O O Hf O O O O O Hf Hf O O Hf O O Hf O O Hf Hf O O O O O O O O O O O Hf O O O O O O O O Ca O O O Ca Ca O La La La O La Ca", "tags": "000110000011010101110110011001011111011101001111100011011110010010101010121212222212222122112112112121211122111211212122112212222111211211211122111111111111111111", "positions_angstrom": [[0.76, 0.581, 5.988], [4.452, 4.374, 8.154], [8.65, 3.185, 6.877], [3.572, 2.94, 13.559], [9.352, 4.175, 10.646], [4.683, 7.5, 6.688], [5.706, 1.906, 6.081], [0.191, 9.733, 6.695], [2.17, 0.05, 5.336], [8.631, 1.666, 6.288], [6.094, 6.948, 10.512], [4.622, 6.448, 10.146], [9.533, 9.768, 7.838], [3.002, 2.044, 12.292], [4.379, 6.017, 6.075], [8.162, 3.028, 11.096], [1.183, 1.844, 6.914], [1.738, 0.563, 10.51], [9.078, 5.637, 11.228], [7.627, 9.134, 13.106], [5.341, 3.475, 5.816], [5.915, 10.34, 9.416], [8.064, 6.174, 12.369], [3.704, 10.429, 7.591], [3.813, 7.754, 8.044], [4.901, 0.435, 11.732], [2.341, 7.28, 12.826], [9.352, 4.511, 7.481], [2.787, 3.875, 6.177], [5.342, 8.048, 14.782], [4.206, 8.718, 5.697], [9.341, 2.24, 12.076], [10.165, 9.933, 9.301], [10.461, 3.388, 11.568], [9.061, 2.341, 13.642], [7.384, 10.206, 11.843], [7.197, 1.58, 5.538], [5.759, 8.408, 11.014], [3.208, 4.349, 9.274], [6.537, 5.93, 11.712], [8.646, 0.603, 7.531], [3.845, 4.066, 10.69], [1.56, 3.396, 7.125], [2.054, 3.38, 8.67], [3.318, 7.121, 9.423], [3.957, 8.756, 15.234], [2.091, 8.524, 11.87], [3.186, 0.736, 11.338], [2.702, 8.252, 10.357], [7.62, 7.162, 7.836], [9.89, 1.242, 5.295], [4.726, 0.668, 8.621], [5.993, 9.991, 11.022], [2.691, 4.329, 13.69], [8.622, 8.436, 7.833], [0.32, 10.334, 10.717], [7.159, 6.819, 9.335], [3.904, 1.386, 9.808], [0.651, 5.269, 15.879], [9.582, 4.357, 9.077], [0.354, 4.46, 6.846], [0.54, 8.976, 11.597], [4.675, 0.869, 5.361], [4.265, 4.461, 6.53], [9.814, 0.816, 11.531], [3.661, 10.243, 5.966], [2.412, 5.812, 9.222], [8.454, 5.859, 7.252], [3.172, 2.113, 14.873], [5.608, 1.663, 7.698], [8.251, 5.43, 13.755], [6.298, 7.531, 6.949], [10.178, 5.137, 19.698], [6.623, 1.605, 23.39], [7.416, 10.223, 17.65], [5.185, 1.604, 21.864], [6.129, 1.472, 17.76], [10.441, 5.099, 21.86], [6.298, 10.353, 21.578], [9.068, 5.098, 23.328], [3.772, 6.859, 21.385], [10.435, 1.603, 21.861], [10.176, 1.588, 19.704], [5.183, 8.605, 21.87], [3.77, 10.357, 21.382], [7.771, 10.352, 22.962], [9.03, 3.344, 21.377], [3.494, 6.829, 19.266], [7.773, 6.852, 22.963], [7.774, 3.349, 22.96], [2.404, 1.626, 19.433], [10.07, 10.318, 17.75], [3.812, 8.609, 23.342], [0.913, 5.063, 17.984], [7.644, 4.905, 19.238], [9.024, 6.854, 21.378], [3.529, 10.383, 19.238], [8.745, 10.335, 19.255], [1.371, 8.604, 23.389], [7.666, 1.774, 19.076], [2.521, 6.854, 22.967], [8.89, 3.348, 19.328], [6.306, 3.352, 21.569], [10.005, 6.913, 17.71], [1.104, 8.541, 15.856], [3.592, 3.343, 19.214], [1.057, 3.351, 21.569], [6.629, 5.1, 23.39], [0.919, 1.625, 17.975], [7.191, 4.952, 16.267], [4.815, 6.813, 17.719], [2.522, 3.351, 22.964], [2.139, 10.419, 17.603], [2.388, 8.621, 19.37], [1.05, 6.853, 21.576], [4.898, 8.605, 19.693], [1.048, 10.355, 21.576], [8.785, 6.904, 19.329], [2.518, 10.355, 22.966], [9.064, 8.604, 23.333], [10.048, 3.35, 17.702], [6.163, 8.621, 18.032], [3.814, 1.604, 23.339], [3.779, 3.35, 21.381], [6.124, 5.221, 17.925], [6.298, 6.854, 21.579], [1.377, 5.101, 23.39], [10.435, 8.604, 21.862], [5.19, 5.101, 21.866], [7.386, 6.947, 17.884], [5.117, 3.372, 17.774], [10.148, 8.589, 19.687], [9.02, 10.354, 21.376], [4.905, 5.127, 19.73], [4.916, 1.568, 19.685], [6.624, 8.603, 23.392], [4.856, 10.344, 17.671], [5.112, 3.359, 13.222], [1.371, 1.607, 23.391], [6.973, 1.896, 16.065], [0.93, 8.622, 17.901], [2.11, 3.364, 17.615], [3.817, 5.102, 23.334], [9.064, 1.598, 23.335], [7.608, 8.651, 19.587], [2.4, 5.061, 19.452], [2.818, 9.9, 12.409], [8.578, 9.488, 14.309], [4.879, 6.553, 14.365], [6.999, 3.539, 14.589], [8.232, 7.766, 12.419], [2.095, 6.784, 17.67], [6.446, 8.149, 15.964], [4.084, 5.625, 12.446], [5.528, 2.727, 11.089], [6.088, 8.825, 13.554], [8.51, 6.789, 15.769], [2.514, 6.736, 15.244], [2.409, 10.425, 15.166], [0.571, 1.434, 15.891], [0.725, 3.36, 14.746], [8.805, 0.57, 15.794]]}, "run_times": ["melt and quench of 2 cells with the learned potential PET-MAD, 64 runs (162 atoms): 2,109 to 5,651 s each on 4 vCPUs (AMD EPYC, Intel Xeon).", "r²SCAN relaxation, 128 runs (162 atoms): 99 to 1,797 s each on 16 vCPUs (AMD EPYC, Intel Xeon).", "HSE06 single point, 4 runs (162 atoms): 420 to 709 s each on 16 vCPUs (AMD EPYC)."]}